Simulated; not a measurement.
{"formula": "SiSeS", "space_group": "P2_1/c", "property": "orbital make-up of the electronic states", "method": {"name": "r²SCAN+rVV10, with Löwdin's projections of the states", "program": "our DFT code", "known_error": "In our tests on 61 crystals, our DFT code and VASP agreed within 0.05 eV on a centre and 1 point on a share nine times in ten, but another choice of orbitals often changes a share by 10 to 60% of itself, and typically moves a centre by 0.1 eV, or by 0.3 for an early metal's d and 0.7 for a metal's p."}, "notes": ["Our DFT code projects the states on free atoms' orbitals, made orthogonal by Löwdin's method, and our own script averages over energy, so counts and shares are approximate.", "A shell's centre is the mean energy of the middle 80% of its filled states, over all its element's atoms, and its marks are the means around their 10% and 90% points. Its count includes its share of the bonds, so a formally empty shell has one too.", "Energies are from the valence-band top, and states are counted down to −17 eV. A shell may have gaps between its marks, so its centre is a mean and needn't be a level. Weight in a distant band can pull a mark far out, and the centre too.", "The shares of the highest filled and the lowest empty state are means over any states that are degenerate with them. Those within 0.3 eV can differ, since a flatter band nearby can outweigh that state.", "The rest of the states lies in shells that aren't named, such as most elements' outer s, or in no orbital, as between the atoms.", "These states are calculated without spin–orbit coupling, which would split Se 4p.", "The remaining notes are on the crystal's structure and ground state.", "The gap in r²SCAN+rVV10 is typically 20 to 30% too narrow, by our tests."], "structure": {"cell": {"a": 6.657, "b": 7.685, "c": 6.173, "beta": 108.12}, "sites": [["Si", "4e", 0.1267, 0.1316, 0.1242], ["Se", "4e", 0.2684, 0.129, 0.5122], ["S", "4e", 0.2099, 0.6148, 0.5143]], "relaxed_in": "r²SCAN+rVV10", "starting_structure": "a calculated one, made by putting other elements into a structure from the Materials Project or the Crystallography Open Database and relaxing it with the learned potential PET-OMat"}, "values": {"filled_shells": {"Si 3p": {"electrons_per_atom": 2.2, "centre_eV": null, "lower_mark_eV": null, "upper_mark_eV": -2.1}, "Se 4p": {"electrons_per_atom": 4.4, "centre_eV": -2.0, "lower_mark_eV": -5.6, "upper_mark_eV": -0.2}, "S 3p": {"electrons_per_atom": 4.5, "centre_eV": -2.56, "lower_mark_eV": -5.9, "upper_mark_eV": -0.5}}, "shares_within_0.3_eV_of_the_valence_band_top_percent": {"Se 4p": 73, "S 3p": 22, "Si 3p": 1, "the rest": 3}, "shares_within_0.3_eV_of_the_conduction_band_bottom_percent": {"Si 3p": 34, "Se 4p": 15, "S 3p": 13, "the rest": 38}, "shares_of_the_highest_filled_state_percent": {"Se 4p": 73, "S 3p": 24, "Si 3p": 1, "the rest": 2}, "shares_of_the_lowest_empty_state_percent": {"Si 3p": 42, "S 3p": 16, "Se 4p": 10, "the rest": 32}}, "ground_state": {"method": "r²SCAN+rVV10", "program": "our DFT code", "energy_above_hull_meV_per_atom": 5, "magnetic_order": "none"}, "notes_on_the_results": {"notes": ["Part of Si 3p lies far down, among the s bands, which pull its lower mark down to −13.0 eV, and can pull its centre too, which comes out at −6.10 eV, so neither is given as a value."]}, "run_times": {"this_property": ["Our DFT code, r²SCAN+rVV10 single point with density of states (12 atoms, 80 k-points, 720-point k-mesh for the density of states): 24 s on 16 vCPUs (AMD EPYC)."]}}